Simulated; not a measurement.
{"property": "adsorption energy", "adsorbate": "GaEt3", "adsorbate_name": "triethylgallium", "adsorbate_formula": "C6H15Ga", "surface": "bare monoclinic ZrO₂(-111)", "series": ["Adsorption of compounds of Ga on bare monoclinic ZrO₂(-111), changing the ligands", "Adsorption of GaEt3 on bare oxides, changing the oxide", "Adsorption of GaEt3 on monoclinic ZrO₂(-111), changing how the surface is ended"], "definition": "The energy of the slab with one adsorbate, less those of the relaxed clean slab and the free adsorbate, so that a negative one means binding. It has no zero-point, thermal or spin–orbit term.", "method": "Plane-wave PAW DFT, with a dipole correction and Gaussian smearing of 0.01 eV, extrapolated to none. r²SCAN+rVV10 relaxed the slabs at a cutoff of 570 eV with the Γ point. rev-vdW-DF2, RPBE-D3, HSE06-D3 and ωB97M-V are self-consistent single points on those structures, at 510 eV (570 for ωB97M-V). D3 is the dftd3 library's, with zero damping for RPBE and Becke–Johnson damping for HSE06. The free adsorbate is in a box, at Γ, relaxed from a conformer that the learned potential OrbMol chose. The DFT code's cutoffs are the middle of a smooth edge, and its single points have its search for lower electronic states. The slab's runs have no spin, and that with the adsorbate was tested for a magnetic state.", "slab": "The slab was cut from the bulk crystal, with 3 trilayers, of which the lowest is held. Its back is bare and relaxed. Its cell has 72 O and 36 Zr, and one adsorbate on one side, which is 0.75 per nm².", "search": "The learned potential PET-MAD with D3 and another learned potential proposed poses from 240 starts and 48 further moves. DFT took a few steps in 10 trials, and went on to relax 4. The search was for the whole molecule, and didn't look for its reactions, whose products may lie much lower. Starts were put in contact, so a barrier may lie between the gas and a structure here.", "known_errors": "Against 25 measured energies of small molecules on bare MgO, TiO₂ and ZnO, r²SCAN+rVV10 passed our check. It missed them by 0.12 eV on average (20% of their mean), always binding too strongly, and changes between like cases by 0.08 eV (23%). The other methods' errors in the energies were 9% in rev-vdW-DF2, 17% in RPBE-D3, 24% in HSE06-D3 and 19% in ωB97M-V. None of those adsorbates had Ga, so this case counts as unchecked. In 76 adsorptions of molecules on silicon and, less often, its oxide and nitride, mostly weak ones, the mean differences from our values corrected to CCSD(T) were 8% (0.05 eV) for r²SCAN+rVV10, 10% for rev-vdW-DF2, 12% for ωB97M-V, 15% for RPBE-D3 and 17% for HSE06-D3. In 70 random cases, two searches that were at least as thorough as this one differed by over 0.05 eV in five (by up to 1.2 eV, or about 50%), and in a sixth only one of them found a minimum with the molecule whole. So a lower structure is missed in a few per cent or more. In 25 cases, 1.3 to 2 times the area moved the energy by 0.02 eV on average (1%), and 0.19 at most. In 27 cases on nine crystalline faces, a slab half as thick again moved it by 0.01 eV on average (1%) and 0.08 at most, but on rutile TiO₂(110) the thickness moved it by up to 0.3 eV (12%).", "adsorption_energy_eV": {"r²SCAN+rVV10": -1.83, "rev-vdW-DF2": -1.43, "RPBE-D3": -1.44, "HSE06-D3": -2.0, "ωB97M-V": -1.9}, "agreement": "The 5 functionals agree on the sign. They span 0.57 eV, or 31% of r²SCAN+rVV10's value.", "log10_of_the_desorption_rate_per_s": {"about": "Only an estimate, which takes the binding energy for the barrier. Its prefactor of 1e16 per second is assumed, and could be off by two or three powers of ten. Each 0.1 eV of error in the energy is about another, and r²SCAN+rVV10 mostly binds too strongly, so the true rate is probably higher, and may lie outside the range. A reaction may come first.", "150 °C": {"r²SCAN+rVV10": -6, "range_over_the_functionals": [-8, -1]}, "300 °C": {"r²SCAN+rVV10": 0, "range_over_the_functionals": [-2, 3]}}, "in_r²SCAN+rVV10": {"geometry": {"about": "A bond here is a distance within 0.4 Å of the sum of two covalent radii, or 0.3 Å with H.", "binding": "Its Ga is bonded to 1 O of the surface; 1 of its C is bonded to 1 Zr of the surface.", "bonds_to_the_surface": {"adsorbate Ga (which had bonds to 3 C) to surface O (which had bonds to 2 Zr)": {"ang": [1.95], "bond_index_ICOBI": [0.5]}, "adsorbate C (which had bonds to 1 C, 2 H and 1 Ga) to surface Zr (which had bonds to 6 O)": {"ang": [2.86], "bond_index_ICOBI": [0.15]}}, "height_of_its_lowest_C_over_the_outermost_O_ang": 1.76, "its_most_changed_bonds_free_and_adsorbed_ang": {"Ga–C": [[1.971, 2.062], [1.971, 2.005], [1.971, 1.986]]}, "angles_free_and_adsorbed_deg": {"at its bonded Ga": [[119.9, 120.0, 120.0], [112.2, 116.5, 118.3]]}, "largest_move_in_the_slab_but_for_H_ang": {"O": 0.19}, "shortest_distance_to_its_periodic_images_ang": 4.69}, "parts_of_the_energy_eV": {"straining_the_slab": 0.27, "straining_the_adsorbate": 0.53, "between_its_periodic_images_without_the_slab": 0.0, "joining_the_two_in_those_shapes": -2.63}, "rVV10's_term_within_the_whole_eV": -0.66, "bader_charges_e": {"net_on_the_adsorbate's_atoms": -0.04, "at_its_closest_bonds_before_and_after": {"adsorbate Ga (which had bonds to 3 C)": [1.26, 1.42], "surface O (which had bonds to 2 Zr)": [-1.21, -1.3], "adsorbate C (which had bonds to 1 C, 2 H and 1 Ga)": [-0.36, -0.41], "surface Zr (which had bonds to 6 O)": [2.65, 2.67]}}, "dipole_of_the_free_adsorbate_debye": 0.01, "shift_of_the_vacuum_level_on_adsorption_eV": 0.01, "other_relaxed_structures": [{"binding": "Its Ga is bonded to 1 O of the surface.", "closest_bonds": ["adsorbate Ga (which had bonds to 3 C) to surface O (which had bonds to 2 Zr), 1.97 Å"], "energy_from_the_same_zero_eV": -1.81}], "structure": {"about": "In Å, from the slab's nearest atom, with z along the outward normal.", "cell_ang": [[11.97, 0.0, 0.0], [-4.981, 11.115, 0.0], [0.0, 0.0, 30.0]], "adsorbate": ["Ga -0.52 -0.27 1.86", "C 0.50 -3.04 1.77", "C -0.79 -2.25 1.96", "H 0.34 -4.11 1.59", "H 1.11 -2.64 0.94", "H 1.14 -2.97 2.65", "H -1.25 -2.54 2.91", "H -1.55 -2.54 1.21", "C 1.66 1.68 2.14", "C 0.98 0.53 2.88", "H 0.96 2.51 1.96", "H 2.53 2.09 2.66", "H 2.01 1.34 1.16", "H 1.72 -0.26 3.08", "H 0.64 0.87 3.86", "C -2.01 2.28 2.57", "C -2.22 0.89 1.95", "H -1.45 2.19 3.51", "H -1.42 2.93 1.92", "H -2.95 2.79 2.79", "H -2.97 0.98 1.14", "H -2.79 0.26 2.65"], "nearest_atoms_of_the_slab": ["O 0.00 0.00 0.00", "Zr -1.63 0.97 -0.84", "Zr -2.22 -3.00 -1.15", "O -2.75 2.88 -0.48", "O -2.80 -0.97 -0.58", "O -0.21 -2.42 -1.31", "O 3.52 2.77 -0.55", "Zr 0.95 -4.24 -1.40", "O -0.96 -4.76 -0.88", "O 2.91 -0.86 -0.45", "O -0.30 2.62 -0.87", "O 2.85 -4.65 -0.54", "Zr 1.07 -0.80 -1.51", "O 2.06 1.15 -1.94", "Zr 1.63 3.16 -1.40", "Zr 4.11 0.70 -1.14", "O -3.42 -4.57 -0.44", "O 2.19 -2.66 -2.14", "O -3.45 1.04 -2.12", "Zr -1.54 4.42 -1.15", "Zr -4.69 -0.55 -1.42", "Zr 4.07 -2.76 -0.88", "Zr -4.63 2.95 -1.43", "O -5.83 1.27 -1.16", "O -0.74 -7.35 0.01"]}}, "orbital_levels_from_the_vacuum_eV": {"about": "A thin slab's edges differ from a thick crystal's, and may be those of either face. An empty level within 1.2 eV of the vacuum is left out.", "r²SCAN+rVV10": {"clean_slab_over_the_whole_zone": {"highest_filled": -6.85, "lowest_empty": -2.74}, "free_adsorbate": {"highest_filled": -5.84}, "with_the_adsorbate_on_the_mesh": {"highest_filled": -5.71, "lowest_empty": -2.74, "shares_of_those_on_the_adsorbate": [0.94, 0.01]}}, "HSE06": {"clean_slab_over_the_whole_zone": {"highest_filled": -7.54, "lowest_empty": -2.34}, "free_adsorbate": {"highest_filled": -6.43}, "with_the_adsorbate_on_the_mesh": {"highest_filled": -6.25, "lowest_empty": -2.38, "shares_of_those_on_the_adsorbate": [0.95, 0.01]}}}, "runs_below": "They are those on the slab with its adsorbate, and any that ran out of memory. The references' had like inputs, and are left out with their warnings. The first steps were stopped after six on purpose, which the DFT code can call a failure.", "run_times": ["relaxations with a learned potential, and not DFT (130 atoms): 23 s on one shared H100.", "search for poses with the learned potential PET-MAD-S 1.6.0 and D3 (130 atoms): 1,339 s on 16 vCPUs (AMD EPYC).", "r²SCAN+rVV10 first steps from several poses in the DFT code, 3 runs (130 atoms): 290 to 660 s each on 8 vCPUs (AMD EPYC).", "r²SCAN+rVV10 relaxation, 4 runs (130 atoms): 161 to 551 s each on 8 vCPUs (AMD EPYC).", "r²SCAN+rVV10 single point, 2 runs (130 atoms): 275 to 379 s each on 8 vCPUs (AMD EPYC).", "rev-vdW-DF2 and RPBE single points (130 atoms): 82 s on 8 vCPUs (AMD EPYC).", "HSE06 single point (130 atoms): 20 s on one H200.", "ωB97M-V single point (130 atoms): 29 s on one H200."]}